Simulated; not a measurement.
{"formula": "CoGe", "space_group": "Pnma", "property": "effective masses", "method": {"name": "r²SCAN without spin–orbit coupling or phonons, as the bare bands' conductivity masses, averaged over each edge's carriers at 300 K", "program": "The DFT code and BoltzTraP2 26.3.1", "known_error": "We have no test on magnets, whose masses depend strongly on the functional."}, "notes": ["A carrier's mass is the harmonic mean over directions.", "The distance to the next band is the least at one k-point, among the states within 0.1 eV of the edge.", "The moments are held in their order, which a real crystal may have lost at 300 K. Another order, even of nearly the same energy, can halve or double a heavy mass.", "Coordinates of k are in the reciprocal axes of the conventional cell.", "The remaining notes are on the crystal's structure and ground state.", "r²SCAN can choose the wrong magnetic order, or give one to a crystal that really has none."], "caution": "Some of these results are doubtful; see the notes after them.", "values": {"electron_mass_mₑ": 2.0, "electron_masses_by_direction_mₑ": {"along c": 1.7, "along b": 1.8, "along a": 3.2}, "electron_density_of_states_mass_mₑ": 3.3, "effective_density_of_conduction_states_at_300_K_per_cm3": 1.5e+20, "conduction_bottom_at": "near k = (0, 0.22, 0)", "distance_to_the_next_conduction_band_of_its_spin_eV": 0.3, "hole_mass_mₑ": 0.52, "hole_masses_by_direction_mₑ": {"along b": 0.36, "along c": 0.41, "along a": 1.6}, "hole_density_of_states_mass_mₑ": 0.91, "effective_density_of_valence_states_at_300_K_per_cm3": 2.2e+19, "valence_top_at": "near k = (0, 0.3, 0)", "distance_to_the_next_valence_band_of_its_spin_eV": 0.54}, "structure": {"cell": {"a": 5.472, "b": 3.121, "c": 6.115}, "sites": [["Co", "4c", 0.0026, 0.25, 0.1984], ["Ge", "4c", 0.1947, 0.25, 0.5659]], "relaxed_in": "r²SCAN", "starting_structure": "a calculated one from the Alexandria database"}, "ground_state": {"method": "r²SCAN", "program": "dft", "energy_above_hull_meV_per_atom": 0, "magnetic_order": "antiferromagnetic"}, "notes_on_the_results": {"notes": ["HSE06 puts the conduction bottom near k = (0.5, 0.33, 0.33), so the electrons' masses may differ from these.", "The gap of these bands, 0.17 eV, is well under HSE06's, 1.15, but HSE06 can overstate the gaps of such compounds, so either may be the nearer.", "The real crystal may be a metal, without these band edges.", "The remaining notes are on the crystal's structure and ground state.", "One compound that might be among its lowest competing phases, Co₁₉Ge₁₂ (structure by analogy, space group C2, with 31 atoms in its primitive cell), went uncalculated, so the energy above the hull may be too low.", "Calculated moments can open a gap as narrow as this crystal's in one that is really a metal, as r²SCAN's do in TaSe₂, though a real gap may also be wider."]}, "run_times": {"this_property": ["r²SCAN single point with band energies, 5 runs (8 atoms, 360 k-points, spin-polarised): from 36 s (bands at 256 k-points) to 59 s (bands at 99 k-points) on 16 vCPUs (AMD EPYC), summing to 3.8 min.", "r²SCAN single point with band energies, 2 runs (8 atoms, 360 k-points, spin-polarised): 75 s (bands at 6 k-points) and 2.0 min (bands at 1 k-point) on 4 vCPUs (AMD EPYC).", "BoltzTraP2, band interpolation and Boltzmann transport (8 atoms, 10 bands, 613 irreducible k-points): 60 s on 4 vCPUs (AMD EPYC).", "Together these used 78 vCPU-minutes."]}}